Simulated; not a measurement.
{"formula": "LuMnO3", "space_group": "Pnma", "property": "effective masses", "method": {"name": "r²SCAN+U without spin–orbit coupling or phonons, as the bare bands' conductivity masses, averaged over each edge's carriers at 300 K", "program": "The DFT code and BoltzTraP2 26.3.1", "known_error": "We have no test on magnets, whose masses depend strongly on the functional and the U."}, "notes": ["A carrier's mass is the harmonic mean over directions.", "The distance to the next band is the least at one k-point, among the states within 0.1 eV of the edge.", "A density-of-states mass is that of one band with both spins which would hold as many carriers.", "r²SCAN puts lutetium's filled 4f level too high, so it may form the valence top here or mix into it, where a real crystal's doesn't.", "The moments are held in their order, which a real crystal may have lost at 300 K. Another order, even of nearly the same energy, can halve or double a heavy mass.", "These masses can depend strongly on the U, and with the same U two codes differed by a quarter in one of our tests. Real carriers in such a crystal may hop as small polarons, which are left out.", "Coordinates of k are in the reciprocal axes of the conventional cell.", "The remaining notes are on the crystal's structure and ground state.", "A real form can lie above another if it is made at high pressure or temperature. DFT can also misrank two forms, as r²SCAN puts rutile above anatase, and hcp Co above bcc.", "In our tests on oxides, the gap in r²SCAN with a U missed measured ones by 0.5 eV on average, and was about as often too wide as too narrow.", "r²SCAN+U can choose the wrong magnetic order, or give one to a crystal that really has none."], "caution": "Some of these results are doubtful; see the notes after them.", "structure": {"cell": {"a": 5.775, "b": 7.327, "c": 5.205}, "sites": [["Lu", "4c", 0.0849, 0.25, 0.4808], ["Mn", "4a", 0, 0, 0], ["O", "4c", 0.4536, 0.25, 0.6252], ["O", "8d", 0.1707, 0.5586, 0.6974]], "relaxed_in": "r²SCAN+U (U = 1.7 eV on Mn)", "starting_structure": "a calculated one from the Materials Project"}, "values": {"electron_mass_mₑ": 1.5, "electron_masses_by_direction_mₑ": {"along b": 0.82, "along c": 2.2, "along a": 3.6}, "electron_density_of_states_mass_mₑ": 1.8, "effective_density_of_conduction_states_at_300_K_per_cm3": 6.1e+19, "conduction_bottom_at": "near k = (0.01, 0, 0.28)", "distance_to_the_next_conduction_band_of_its_spin_eV": 0.33, "distance_to_the_conduction_bottom_of_the_other_spin_eV": 1.94, "hole_mass_mₑ": 2.5, "hole_masses_by_direction_mₑ": {"along b": 1.7, "along a": 2.7, "along c": 4.8}, "hole_density_of_states_mass_mₑ": 2.7, "effective_density_of_valence_states_at_300_K_per_cm3": 1.1e+20, "valence_top_at": "near k = (0, 0, 0.17)", "distance_to_the_next_valence_band_of_its_spin_eV": 0.59, "distance_to_the_valence_top_of_the_other_spin_eV": 1.75}, "ground_state": {"method": "r²SCAN+U", "program": "dft", "energy_above_hull_meV_per_atom": 34, "magnetic_order": "ferromagnetic"}, "notes_on_the_results": {"notes": ["The gap of these bands, 0.54 eV, is well under HSE06's, 1.94, but HSE06 can overstate the gaps of such compounds, so either may be the nearer.", "The real crystal may be a metal, without these band edges.", "The remaining notes are on the crystal's structure and ground state.", "The crystal lies 34 meV per atom above another structure of this formula, a measured one (COD 2200582) in space group P6_3cm.", "The gap depends on the magnetic order: on the k-points of the final runs in r²SCAN+U, an order with opposed spins at +4.3 meV per Mn has a gap about 0.8 eV wider than the given order's."]}, "run_times": {"this_property": ["r²SCAN+U single point with band energies, 7 runs (20 atoms, 192 k-points, spin-polarised): from 21 s (bands at 2 k-points) to 2.1 min (bands at 320 k-points) on 16 vCPUs, summing to 5.9 min.", "BoltzTraP2, band interpolation and Boltzmann transport (20 atoms, 4 bands, 582 irreducible k-points): 20 s on 4 vCPUs (Intel Xeon).", "Together these used 96 vCPU-minutes."]}}